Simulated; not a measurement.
{"formula": "BaInGe2", "space_group": "Pnma", "property": "orbital make-up of the electronic states", "method": {"name": "r²SCAN, with Löwdin's projections of the states", "program": "our DFT code", "known_error": "In our tests on 61 crystals, our DFT code and VASP agreed within 0.05 eV on a centre and 1 point on a share nine times in ten, but another choice of orbitals often changes a share by 10 to 60% of itself, and typically moves a centre by 0.1 eV, or by 0.3 for an early metal's d and 0.7 for a metal's p."}, "notes": ["Our DFT code projects the states on free atoms' orbitals, made orthogonal by Löwdin's method, and our own script averages over energy, so counts and shares are approximate.", "A shell's centre is the mean energy of the middle 80% of its filled states, over all its element's atoms, and its marks are the means around their 10% and 90% points. Its count includes its share of the bonds, so a formally empty shell has one too.", "Energies are from the Fermi level, and states are counted down to −17 eV. A shell may have gaps between its marks, so its centre is a mean and needn't be a level. Weight in a distant band can pull a mark far out, and the centre too.", "Densities of states are of both spins, and are converged to about 5%, except beside narrow peaks and in dips. Those at the Fermi level are averaged over about 0.1 eV, so beside a steep edge they take in its tail.", "The rest of the states lies in shells that aren't named, such as most elements' outer s, or in no orbital, as between the atoms. Most metals' empty p shells aren't projected on, so their neighbours' counts and shares take in part of that weight.", "The empty d shell of Ba is projected on for the shares, and not for the counts.", "The d shell of Ba is wide enough to take in part of the neighbours' states, so its weight at the Fermi level can be too high.", "These states are calculated without spin–orbit coupling, which would split Ba 5p and In 5p."], "values": {"filled_shells": {"Ba 5p": {"electrons_per_atom": 6.0, "centre_eV": -13.73, "lower_mark_eV": -14.0, "upper_mark_eV": -13.0}, "In 5s": {"electrons_per_atom": 1.3, "centre_eV": -4.78, "lower_mark_eV": -8.2, "upper_mark_eV": -1.0}, "In 5p": {"electrons_per_atom": 1.8, "centre_eV": -3.31, "lower_mark_eV": -9.3, "upper_mark_eV": -0.5}, "Ge 4s": {"electrons_per_atom": 1.5, "centre_eV": -8.23, "lower_mark_eV": -10.7, "upper_mark_eV": -3.7}, "Ge 4p": {"electrons_per_atom": 3.1, "centre_eV": -2.58, "lower_mark_eV": -7.7, "upper_mark_eV": -0.5}}, "states_at_the_fermi_level_per_eV_per_atom": 0.42, "mean_states_per_eV_per_atom_in_ranges_from_the_fermi_level": {"−1.5 to 0 eV": 0.49, "−0.3 to 0 eV": 0.52, "0 to 0.3 eV": 0.32, "0 to 1.5 eV": 0.39}, "shares_at_the_fermi_level_percent": {"Ge 4p": 46, "Ba 5d": 27, "In 5p": 15, "In 5s": 5, "Ge 4s": 3, "the rest": 4}, "states_at_the_fermi_level_per_eV_per_atom_of_its_element": {"Ba 5d": 0.45, "In 5s": 0.082, "In 5p": 0.25, "Ge 4s": 0.023, "Ge 4p": 0.39}}, "structure": {"cell": {"a": 9.32, "b": 4.057, "c": 11.93}, "sites": [["Ba", "4c", 0.1589, 0.25, 0.1172], ["In", "4c", 0.4582, 0.25, 0.901], ["Ge", "4c", 0.1177, 0.25, 0.7943], ["Ge", "4c", 0.2785, 0.25, 0.3924]], "relaxed_in": "r²SCAN", "starting_structure": "a calculated one from the Alexandria database"}, "ground_state": {"method": "r²SCAN", "program": "our DFT code", "energy_above_hull_meV_per_atom": 110, "magnetic_order": "none"}, "notes_on_the_results": {"notes": ["Within 1.5 eV of the Fermi level the density of states, per eV and atom and averaged over about 0.1 eV, is highest (0.55) at −1.35 eV. Within 1.5 eV of the Fermi level it is lowest (0.25) at +0.60 eV."]}, "run_times": {"this_property": ["Our DFT code, r²SCAN single point with density of states, 2 runs (16 atoms, 108 k-points, 672-point k-mesh for the density of states): 92 s to 2.2 min each on 16 vCPUs (Intel Xeon).", "Of these, the runs added for the analysis of the shells (methods run: r²SCAN) used 35 vCPU-minutes.", "Of these, the runs added for the analysis of the Fermi level (methods run: r²SCAN) used 25 vCPU-minutes.", "A calculation may also rest on runs that weren't added for it."]}}